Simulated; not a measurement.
{"material": "ZrO2 with Si on 6.25% of the cation sites and uncompensated vacancies on 1.56% of the O sites, stress-free", "series": ["ZrO2 with 2 Si on cation sites and n uncompensated anion vacancies, in a cell of 32 formula units, stress-free: the number n changes", "Fluorite oxides with 2 Si on cation sites and 1 uncompensated anion vacancy, in a cell of 32 formula units, stress-free: the host changes", "ZrO2 with n Si on cation sites and 1 uncompensated anion vacancy, in a cell of 32 formula units, stress-free: the number n changes", "ZrO2 with 2 X on cation sites and 1 uncompensated anion vacancy, in a cell of 32 formula units, stress-free: the element X changes"], "method": "Plane-wave PAW DFT in our DFT code, with static nuclei, in a neutral periodic cell of 32 formula units, Zr30Si2O63. Structures were searched with the learned potential PET-MAD, which also proposed the steps, and relaxed on r²SCAN+rVV10's forces at the k-point (¼, ¼, ¼). Values in r²SCAN, PBEsol and LDA are each relaxed again in that functional, on its own lattice, and HSE06's are single points on the r²SCAN+rVV10 structures. Energies, gaps and charges are taken on four k-points that include Γ, after a search for lower electronic states, which also tries spin in the main method, and in the others if the gap is narrow. A gap is between the last filled and the first empty level there, a defect's included. The smooth cutoff is centred at 570 eV, or 510 eV in HSE06. The cell's edges are free and its angles held. The polar phase's long axis is a, its polar and spacer layers alternate along b, and its polar axis is c. Space groups are those of the pure oxides. The starting state was tested for a plateau by relaxing its atoms further, towards 0.001 eV/Å, and then its cell if they moved, and any fall of over 0.5 meV per formula unit was kept. The reversed states and any minimum on a route weren't tested so. The cations are in one fixed quasi-random arrangement. Coordinations are Hoppe's effective ones, with their weighted bond lengths. The dopants' and vacancies' sites aren't searched again in the reversed state, so it can differ in energy. Uniform reversal is a climbing elastic band on which the rows of anions along c are held in step, as is the ions' net shift along a and b. The atoms are otherwise free. A barrier is its top over the starting state. That top wasn't tested for a second unstable direction, so a lower way may lie beside it. The polarisation is half the charge that a reversal moves along c, by Berry phases. Those phases, and the images' and the reversed state's energies, are at (¼, ¼, ¼). The steepest slope is the field along c at which the band's own path would run downhill throughout. Nothing is relaxed in a field, so it only estimates the intrinsic coercive field. Real films switch by nuclei and moving walls, at lower fields.", "known_errors": ["The checks against measurements give mean differences, for r²SCAN+rVV10 unless another method is named. Our marks were set beforehand. A value's is in brackets, and changes between compositions or stresses have to be within 50% of their size, with 80% going the right way.", "The polarisation by the tetragonal route, against spontaneous ones inferred from Y-doped HfO2 films: 12% off on 3 values (mark 20%). This met our marks.", "That polarisation, against √3 times the remanent one of (111) HfO2 films with Ce, Y or Zr: 2.1 times as large on 5 values (mark 20%); the changes are 46% off; 2 of 2 go the right way. This missed our marks. A remanent value counts only the part of a film that is polar and switches.", "The steepest slope of a uniform reversal's energy against its polarisation, on the route where it's least, against the coercive fields along c of (111) HfO2 films with Ce, Y or Zr: 7.7 times as large on 5 values (mark 50%). This missed our marks. Films switch by nuclei and moving walls.", "Barriers have no measured values. Other dopants weren't checked, nor the effects of vacancies or strain.", "VASP's r²SCAN+rVV10 differs by 4% on 22 barriers (of 74 meV per formula unit on average).", "In undoped crystals, on 24 barriers (of 106 meV per formula unit on average), the differences from the RPA are 5% for r²SCAN+rVV10, 7% for r²SCAN, 5% for PBEsol, 9% for LDA and 12% for HSE06.", "The free path is searched twice, the second time harder, and the lower sound one is kept. ", "Our DFT code warns that the Berry phases' mesh is coarse, but 2×2×4 k-points changed 15 polarisations by 0.3% at most.", "Another quasi-random arrangement of the dopants changed 48 uniform barriers by 11% on average, and 37 meV per formula unit at most."], "doubts": ["Some of these results are doubtful; see the notes after them."], "starting_state": {"r²SCAN+rVV10": {"a_b_c_A": [5.285, 5.044, 5.049], "volume_per_cation_site_A3": 33.65, "by_element": {"Si": {"coordination": 4.8, "bond_A": 1.731, "bader_charge_e": 3.31}, "Zr": {"coordination": 6.4, "bond_A": 2.136, "bader_charge_e": 2.65}, "O": {"coordination": 3.1, "bond_A": 2.085, "bader_charge_e": -1.37}}, "mean_anion_shifts_from_fluorite_A": {"tetragonal_along_a": 0.385, "polar_along_c": 0.24, "antipolar_along_c": 0.245}}, "gap_eV": {"r²SCAN+rVV10": 1.42, "HSE06": 2.09}}, "uniform_reversal": {"by the tetragonal structure": {"motion": "The threefold oxygens go back through their fluorite sites, and the same layers end polar.", "barrier_meV_per_formula_unit": {"r²SCAN+rVV10": 22.3, "r²SCAN": 20.0, "PBEsol": 26.4, "LDA": 27.7, "HSE06": 20.6}, "polarisation_uC_per_cm2": {"r²SCAN+rVV10": 42.5, "r²SCAN": 40.2, "PBEsol": 45.3, "LDA": 47.7}, "steepest_slope_as_a_field_there_and_back_MV_per_cm": {"r²SCAN+rVV10": [29.5, 10.7], "r²SCAN": [30.7, 12.8], "PBEsol": [25.0, 9.7], "LDA": [24.3, 12.9]}, "reversed_state's_energy_meV_per_formula_unit": {"r²SCAN+rVV10": 21.0, "r²SCAN": 19.1, "PBEsol": 21.1, "LDA": 22.8}, "r²SCAN+rVV10": {"tetragonal_minimum": "yes", "note": "A structure on the way lies below both polar states, so they're only metastable against it.", "anions'_mean_travel_against_the_cations_A": 0.462, "effective_charge_of_an_anion_over_that_travel_e": -1.96, "images": {"charge_switched_uC_per_cm2": [0.0, 2.1, 5.8, 11.4, 17.2, 22.6, 28.1, 34.1, 41.2, 47.1, 50.3, 58.4, 66.3, 77.7, 84.9], "energy_meV_per_formula_unit": [0.0, 6.0, 15.1, 11.4, 8.1, -0.7, -12.6, -24.9, -30.1, -4.9, -8.3, -3.0, 11.3, 22.4, 21.0], "largest_force_left_eV_per_A": 0.07}}, "top": {"r²SCAN+rVV10": {"a_b_c_A": [5.283, 5.062, 5.06], "volume_per_cation_site_A3": 33.83, "by_element": {"Si": {"coordination": 4.1, "bond_A": 1.689, "bader_charge_e": 3.29}, "Zr": {"coordination": 6.2, "bond_A": 2.13, "bader_charge_e": 2.65}, "O": {"coordination": 2.9, "bond_A": 2.073, "bader_charge_e": -1.37}}, "mean_anion_shifts_from_fluorite_A": {"tetragonal_along_a": 0.365, "polar_along_c": -0.181, "antipolar_along_c": -0.166}}, "gap_eV": {"r²SCAN+rVV10": 1.27, "HSE06": 1.93}}}, "with the layers changing roles": {"motion": "The spacer layers turn polar as the polar ones turn into spacers. Halfway is the Pbcn structure, or the tetragonal one where the antipolar shift vanishes.", "barrier_meV_per_formula_unit": {"r²SCAN+rVV10": 31.8, "r²SCAN": 30.1, "HSE06": 31.2}, "polarisation_uC_per_cm2": {"r²SCAN+rVV10": 41.7, "r²SCAN": 39.7, "PBEsol": 43.5, "LDA": 45.8}, "steepest_slope_as_a_field_there_and_back_MV_per_cm": {"r²SCAN+rVV10": [20.3, 6.5], "r²SCAN": [24.0, 5.4], "PBEsol": [15.3, 5.1], "LDA": [13.6, 6.5]}, "reversed_state's_energy_meV_per_formula_unit": {"r²SCAN+rVV10": 25.6, "r²SCAN": 23.9, "PBEsol": 23.9, "LDA": 26.0}, "antipolar_shift_near_halfway_A": {"r²SCAN+rVV10": 0.01, "r²SCAN": 0.01, "PBEsol": 0.02, "LDA": 0.02}, "r²SCAN+rVV10": {"note": "A structure on the way lies below both polar states, so they're only metastable against it.", "anions'_mean_travel_against_the_cations_A": 0.448, "effective_charge_of_an_anion_over_that_travel_e": -1.98, "images": {"charge_switched_uC_per_cm2": [0.0, 1.5, 4.1, 7.1, 10.6, 14.0, 17.1, 21.2, 25.6, 30.0, 34.5, 39.3, 43.9, 48.0, 52.8, 56.4, 62.3, 70.5, 72.2, 74.1, 77.2, 80.3, 83.4], "energy_meV_per_formula_unit": [0.0, 1.7, 11.1, 15.4, 15.9, 16.6, 17.2, 15.3, 12.2, 7.0, 1.1, -2.9, 6.7, 17.4, 19.9, 23.8, 27.8, 31.7, 31.7, 31.3, 29.4, 26.9, 25.6], "largest_force_left_eV_per_A": 0.07}}, "top": {"r²SCAN+rVV10": {"a_b_c_A": [5.271, 5.063, 5.062], "volume_per_cation_site_A3": 33.77, "by_element": {"Si": {"coordination": 4.4, "bond_A": 1.712, "bader_charge_e": 3.3}, "Zr": {"coordination": 6.1, "bond_A": 2.128, "bader_charge_e": 2.65}, "O": {"coordination": 2.9, "bond_A": 2.077, "bader_charge_e": -1.37}}, "mean_anion_shifts_from_fluorite_A": {"tetragonal_along_a": 0.352, "polar_along_c": -0.136, "antipolar_along_c": 0.128}}, "gap_eV": {"r²SCAN+rVV10": 1.52, "HSE06": 2.19}}}, "across the cation planes": {"motion": "The threefold oxygens go on through a plane of cations, by the Pbcm structure. That moves charge the opposite way to the other two routes.", "barrier_meV_per_formula_unit": {"r²SCAN+rVV10": 155.5, "r²SCAN": 167.0, "PBEsol": 149.2, "LDA": 143.1, "HSE06": 184.2}, "polarisation_uC_per_cm2": {"r²SCAN+rVV10": 76.5, "r²SCAN": 78.0, "PBEsol": 75.6, "LDA": 75.4}, "steepest_slope_as_a_field_there_and_back_MV_per_cm": {"r²SCAN+rVV10": [30.3, 17.2], "r²SCAN": [31.7, 18.3], "LDA": [25.7, 22.0]}, "reversed_state's_energy_meV_per_formula_unit": {"r²SCAN+rVV10": 19.3, "r²SCAN": 18.0, "PBEsol": 19.1, "LDA": 20.0}, "no_field": "In PBEsol the band takes another way, or is too irregular for one.", "r²SCAN+rVV10": {"anions'_mean_travel_against_the_cations_A": 0.803, "effective_charge_of_an_anion_over_that_travel_e": -2.03, "images": {"charge_switched_uC_per_cm2": [0.0, 7.9, 18.3, 29.4, 43.6, 59.8, 78.3, 96.4, 112.5, 126.9, 137.4, 146.1, 152.9], "energy_meV_per_formula_unit": [0.0, 9.4, 67.5, 87.6, 118.6, 146.0, 155.4, 147.2, 125.8, 80.1, 45.5, 24.4, 19.3], "largest_force_left_eV_per_A": 0.08}}, "top": {"r²SCAN+rVV10": {"a_b_c_A": [5.294, 4.977, 4.997], "volume_per_cation_site_A3": 32.92, "by_element": {"Si": {"coordination": 4.4, "bond_A": 1.708, "bader_charge_e": 3.28}, "Zr": {"coordination": 6.1, "bond_A": 2.13, "bader_charge_e": 2.63}, "O": {"coordination": 2.8, "bond_A": 2.065, "bader_charge_e": -1.36}}, "mean_anion_shifts_from_fluorite_A": {"tetragonal_along_a": 0.381, "polar_along_c": 0.644, "antipolar_along_c": 0.607}}, "gap_eV": {"r²SCAN+rVV10": 1.31, "HSE06": 1.93}}}}, "easiest_uniform_route": {"r²SCAN+rVV10": "by the tetragonal structure", "r²SCAN": "by the tetragonal structure", "PBEsol": "by the tetragonal structure", "LDA": "by the tetragonal structure", "HSE06": "by the tetragonal structure"}, "lowest_free_path_found": {"no_result": "PET-MAD would relax an uncompensated vacancy as a charged one, so it searched for a free path with those filled. "}, "changes": {"from": "ZrO2 with Si on 6.25% of the cation sites, stress-free", "the barrier to uniform reversal with the layers changing roles, in meV per formula unit": {"r²SCAN+rVV10": 18.7, "r²SCAN": 12.9, "PBEsol": 18.0, "HSE06": 16.8, "methods_agree_on_the_sign": "yes", "note": "The other case's record lists a doubt on this."}, "the barrier to uniform reversal across the cation planes, in meV per formula unit": {"r²SCAN+rVV10": -12.8, "r²SCAN": -13.4, "PBEsol": -20.3, "LDA": -23.2, "HSE06": -14.7, "methods_agree_on_the_sign": "yes"}, "the polarisation that reverses across the cation planes, in μC/cm²": {"r²SCAN+rVV10": -3.4, "r²SCAN": -3.3, "PBEsol": -3.4, "LDA": -3.4, "methods_agree_on_the_sign": "yes"}}, "r²SCAN+rVV10_structure_at_the_top_by_the_tetragonal_structure": {"cell_A": [[10.566, 0.0, 0.0], [0.0, 10.123, 0.0], [0.0, 0.0, 10.12]], "fractional_positions": {"Si": "0.9890 0.9943 0.0215; 0.3014 0.4626 0.3043", "Zr": "0.9878 0.0101 0.5267; 0.0143 0.2441 0.2634; 0.0058 0.2390 0.7897; 0.9873 0.5125 0.0332; 0.9865 0.5063 0.5233; 0.0060 0.7530 0.2682; 0.0105 0.7475 0.7775; 0.2665 0.0091 0.2770; 0.2540 0.0002 0.7808; 0.2486 0.2614 0.0300; 0.2331 0.2443 0.5369; 0.2531 0.5056 0.7790; 0.2362 0.7425 0.0303; 0.2308 0.7453 0.5156; 0.4895 0.0042 0.0222; 0.4811 0.0061 0.5327; 0.5249 0.2343 0.2789; 0.5002 0.2495 0.7807; 0.4894 0.5175 0.0334; 0.4919 0.5055 0.5328; 0.5010 0.7457 0.2651; 0.5092 0.7438 0.7745; 0.7677 0.9996 0.2723; 0.7586 0.0095 0.7781; 0.7337 0.2548 0.0181; 0.7384 0.2393 0.5305; 0.7565 0.5028 0.2777; 0.7650 0.5107 0.7756; 0.7369 0.7458 0.0292; 0.7348 0.7474 0.5240", "O": "0.1742 0.1487 0.1746; 0.1077 0.1271 0.4097; 0.1344 0.1135 0.6641; 0.0894 0.0973 0.9296; 0.0797 0.3557 0.1033; 0.1856 0.3786 0.3697; 0.0754 0.3508 0.6165; 0.1691 0.3400 0.8590; 0.1292 0.6327 0.1517; 0.0818 0.6445 0.4168; 0.1416 0.6148 0.6537; 0.1067 0.6055 0.9006; 0.0810 0.8881 0.1043; 0.1667 0.8628 0.3598; 0.0764 0.8548 0.6147; 0.1769 0.8373 0.8576; 0.4082 0.1381 0.1486; 0.3619 0.1381 0.4040; 0.3827 0.1394 0.6554; 0.3467 0.1285 0.9066; 0.3225 0.4267 0.1471; 0.4271 0.3889 0.3714; 0.3318 0.3961 0.6269; 0.4040 0.3814 0.8969; 0.3318 0.6115 0.3665; 0.3888 0.6426 0.6393; 0.3576 0.6312 0.9018; 0.3395 0.8855 0.1289; 0.4156 0.8852 0.3796; 0.3204 0.9013 0.6152; 0.4210 0.8956 0.8648; 0.6584 0.1195 0.1496; 0.6122 0.1012 0.4017; 0.6355 0.1102 0.6530; 0.5999 0.1188 0.9005; 0.5781 0.3581 0.1231; 0.6741 0.3492 0.3718; 0.5737 0.3475 0.6167; 0.6616 0.3609 0.8629; 0.6367 0.6133 0.1498; 0.5914 0.6136 0.3975; 0.6390 0.6100 0.6481; 0.6077 0.6155 0.8986; 0.5854 0.8602 0.1185; 0.6752 0.8465 0.3585; 0.5756 0.8511 0.6155; 0.6715 0.8559 0.8673; 0.9276 0.1071 0.1328; 0.8588 0.1434 0.3895; 0.8882 0.1398 0.6475; 0.8461 0.1511 0.8908; 0.8336 0.3868 0.1234; 0.9308 0.4024 0.3582; 0.8227 0.4000 0.6129; 0.9181 0.4028 0.8675; 0.8815 0.6353 0.1519; 0.8431 0.6328 0.4001; 0.8906 0.6393 0.6500; 0.8600 0.6470 0.8989; 0.8394 0.8886 0.1159; 0.9195 0.9001 0.3715; 0.8282 0.8973 0.6225; 0.9314 0.9133 0.8836"}}, "notes_on_the_results": {"doubts": ["In r²SCAN+rVV10 the band by the tetragonal structure passes through a structure 30 meV per formula unit below both polar states. The barrier that is given counts from the start, and the climb out of that structure is larger."]}, "run_times": ["tighter r²SCAN+rVV10 relaxations of the phases in our DFT code, 4 runs (95 atoms): 53 to 124 s each on 8 vCPUs (AMD EPYC, Intel Xeon).", "one route's r²SCAN+rVV10 relaxations and elastic bands in our DFT code, with starts and steps from PET-MAD, 4 runs (95 atoms): 1,967 to 6,037 s each on 8 vCPUs (AMD EPYC).", "a search for paths with PET-MAD, and its r²SCAN+rVV10 saddles in our DFT code, 2 runs (95 atoms): 1,530 to 2,202 s each on 16 vCPUs (AMD EPYC).", "r²SCAN+rVV10 single points in our DFT code, with a search for lower electronic states and Bader charges (95 atoms): 787 s on 16 vCPUs (AMD EPYC).", "the phases, bands and saddle relaxed again in r²SCAN, in our DFT code, with steps from PET-MAD (95 atoms): 4,289 s on 8 vCPUs (AMD EPYC).", "tighter r²SCAN relaxations of the phases in our DFT code (95 atoms): 222 s on 8 vCPUs (AMD EPYC).", "r²SCAN single points in our DFT code, with a search for lower electronic states (95 atoms): 306 s on 16 vCPUs (AMD EPYC).", "the phases, bands and saddle relaxed again in PBEsol, in our DFT code, with steps from PET-MAD (95 atoms): 5,939 s on 8 vCPUs (AMD EPYC).", "tighter PBEsol relaxations of the phases in our DFT code (95 atoms): 213 s on 8 vCPUs (AMD EPYC).", "PBEsol single points in our DFT code, with a search for lower electronic states (95 atoms): 76 s on 16 vCPUs (AMD EPYC).", "the phases, bands and saddle relaxed again in LDA, in our DFT code, with steps from PET-MAD (95 atoms): 4,095 s on 8 vCPUs (AMD EPYC).", "tighter LDA relaxations of the phases in our DFT code (95 atoms): 121 s on 8 vCPUs (AMD EPYC).", "LDA single points in our DFT code, with a search for lower electronic states (95 atoms): 52 s on 16 vCPUs (AMD EPYC).", "HSE06 single points in our DFT code, with a search for lower electronic states (95 atoms): 166 s on one H200.", "r²SCAN+rVV10 single points in our DFT code, with a search for lower electronic states and Berry phases (95 atoms): 1,885 s on 16 vCPUs (AMD EPYC).", "r²SCAN single points in our DFT code, with a search for lower electronic states and Berry phases (95 atoms): 1,070 s on 16 vCPUs (AMD EPYC).", "PBEsol single points in our DFT code, with a search for lower electronic states and Berry phases (95 atoms): 420 s on 16 vCPUs (AMD EPYC).", "LDA single points in our DFT code, with a search for lower electronic states and Berry phases (95 atoms): 246 s on 16 vCPUs (AMD EPYC).", "HSE06 single points in our DFT code, with a search for lower electronic states (95 atoms): 33 s on one H100."]}